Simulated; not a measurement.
{"formula": "Sc6Al2N", "space_group": "Fm-3m", "property": "electron–phonon coupling and superconductivity", "method": {"name": "An attempt at harmonic phonons and their coupling to the electrons by linear response in r²SCAN, without spin–orbit coupling, and then at the isotropic Eliashberg equations, with an assumed μ* of 0.13, the conventional value (arXiv:cond-mat/9604124), which we take at the phonons' root mean square energy", "program": "dft", "known_error": "In our tests on 39 superconductors it gave 0.3 to 5.5 times the measured transition temperature, and typically 1.3 times, on 20 its λ was typically 1.5 times the value inferred from experiment, and a few metals that hardly superconduct, or don't, got transitions of up to 12 K."}, "notes": ["The DFT code relaxed the crystal again in r²SCAN, where its volume is the same. Linear response gave its harmonic phonons and their coupling to the electrons, on a mesh that stands for a supercell 13 Å wide. The electrons' smearing of 0.4 eV, with which the phonons were calculated, can hide a weak charge-density wave. For the sums over the Fermi surface, the phonons and their coupling were interpolated onto a much denser mesh.", "Spin fluctuations are left out, and if they are strong here they would lower the transition, or remove it."], "caution": "Some of these results are doubtful; see the notes after them.", "values": {"electron_phonon_coupling_lambda": null, "superconducting_temperature_K": null}, "structure": {"cell": {"a": 8.867}, "sites": [["Sc", "24e", 0.2454, 0, 0], ["Al", "8c", 0.25, 0.25, 0.25], ["N", "4a", 0, 0, 0]], "relaxed_in": "r²SCAN", "starting_structure": "a calculated one from the Alexandria database"}, "ground_state": {"method": "r²SCAN", "program": "dft", "energy_above_hull_meV_per_atom": 50, "magnetic_order": "ferromagnetic", "kind_of_order_is_decided_in_this_method": false}, "notes_on_the_results": {"notes": ["No value is given. The ground state has moments, which a run in PBEsol didn't keep, and this calculation is of the crystal without them.", "The run's numbers follow all the same. They may be far off.", "Coupling: λ = 0.53, with 1.09 states per eV per atom at r²SCAN's Fermi level. The density of states is averaged over much less than 0.1 eV, and a mean over that range differs from it. The phonons that couple have a logarithmic mean of 25.1 meV and a root mean square of 30.6 meV, so λ⟨ω²⟩ = 493 meV². That product goes inversely as the mass of the atoms that move, so it weighs light atoms most, and compares the strength of scattering only between crystals of like masses. The highest phonon is 60.1 meV.", "Phonons under 25.0 meV give half of λ. By wavevector, the 41% of the zone that couples most strongly gives half. The three lowest of the 27 branches give 10%. By the atoms that move, Sc gives 0.38, Al gives 0.08 and N gives 0.06.", "Transition: the isotropic Eliashberg equations give 2.4 K with an assumed repulsion of μ* = 0.13 at the phonons' root mean square energy, 3.9 K with 0.10 and 1.3 K with 0.16. McMillan's formula gives 2.7 K, and Allen and Dynes's 2.8 K.", "The anisotropic equations, which let the gap vary over the Fermi surface as it can in a clean crystal, and follow the density of states away from the Fermi level, give 2.8 K. At a quarter of that temperature, the middle 90% of the states at the Fermi level have gaps of 0.28 to 0.55 meV, a spread of 67% of their mean.", "The coupling makes the electrons 1 + λ = 1.53 times as heavy, and with that their heat capacity over the temperature is γ = 35.24 mJ/(mol K²) per formula unit. The bands alone give a plasma energy of E = 2.8 eV and a Fermi speed of v = 0.23 × 10⁶ m/s, in the mean over directions. Without defects, the London penetration depth is then ħc√(1 + λ)/E = 86 nm. Mitrović's fit gives a superconducting gap of Δ = 0.369 meV for the isotropic transition, and so a coherence length of ħv/(πΔ(1 + λ)) = 87.1 nm.", "With an eighth of the points on the mesh for the Fermi surface, λ comes out 3% lower, and the transition 0.4 K lower. The full mesh's density of states is within 3% of the converged one. The phonons' own mesh wasn't refined.", "The remaining notes are on the crystal's structure and ground state.", "The magnetic order is undecided, since the lowest states are too close to rank with confidence. DFT often gives a metal weak moments that the real one lacks, so this one's may not be real."]}, "run_times": {"this_property": ["r²SCAN single point, 2 runs (9 atoms): 3 s (4×4×4 k-mesh) and 5 s (8×8×8 k-mesh) on 4 vCPUs.", "r²SCAN relaxation (9 atoms, 6×6×6 k-mesh, 3 steps): 6 s on 4 vCPUs (Intel Xeon 6975P-C).", "r²SCAN DFPT electron–phonon coupling with its ground state, Boltzmann resistivity and Eliashberg equations (9 atoms, 6×6×6 k-mesh, 2×2×2 q-mesh, 16×16×16 fine k- and q-mesh): 25 min on 16 vCPUs (Intel Xeon).", "Together these used 6.8 vCPU-hours."]}}